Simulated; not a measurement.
{"formula": "Zn3Se2S", "space_group": "Cc", "property": "point defect", "of": {"defect": "S on Se's site", "site": ["Se", "4a", 0.3826, 0.2521, 0.6334]}, "method": {"name": "HSE06 supercell at one k-point, with the atoms held where r²SCAN left them after a search in PBEsol, and corrected for its size", "program": "VASP 6.6.1, with our DFT code for the band gap and the permittivities, and pydefect 0.10.1 for the correction"}, "notes": ["VASP then ran HSE06 on one of the defect's structures and on the perfect cell, with the atoms held. Those are the states that were stable in r²SCAN or might become so, and the hybrid hasn't tested any other charge. The valence-band top is the perfect cell's highest level, moved by r²SCAN's step from its k-point to the true top, and the gap of 2.7 eV is HSE06's by our DFT code.", "An electron that might trap itself beside it wasn't sought. Only the nearest neighbours are listed, so longer bonds may be left out.", "The remaining notes are on the crystal's structure and ground state.", "The gap in r²SCAN is typically 20 to 30% too narrow, by our tests."], "caution": "Some of these results are doubtful; see the notes after them.", "values": {"host_band_gap_eV": 2.67, "stable_charges": [0], "transition_levels": []}, "structure": {"cell": {"a": 6.825, "b": 11.823, "c": 6.822, "beta": 109.44}, "sites": [["Zn", "4a", 0, 0.0775, 0], ["Zn", "4a", 0.0034, 0.2432, 0.513], ["Zn", "4a", 0.0186, 0.4165, 0.0135], ["Se", "4a", 0.3817, 0.084, 0.1335], ["Se", "4a", 0.3826, 0.2521, 0.6334], ["S", "4a", 0.3823, 0.4187, 0.1342]], "relaxed_in": "r²SCAN", "starting_structure": "a calculated one from the Alexandria database"}, "ground_state": {"method": "r²SCAN", "program": "our DFT code", "energy_above_hull_meV_per_atom": 5, "magnetic_order": "none"}, "notes_on_the_results": {"notes": ["Charges from +2 to −2 were calculated, in a supercell of 48 atoms whose images lie 10.4 Å apart. There, at one mean-value k-point, away from Γ, VASP relaxed 17 defect structures with PBEsol, and then, with r²SCAN, the best at each charge that the defect held. A relaxation stops, often at its first step in the second functional, once it is predicted to gain under 4 meV more in the first or 8 meV in the second, and that gain is counted. One that runs out of steps may have up to 50 meV left. The size correction (after Kumagai and Oba) uses a static permittivity of 9.2. Of two sites it is on the one that is lowest at a charge of 0, by 0.00 eV in PBEsol. Its other charges were started only there, and on another site its levels may differ.", "The defect is neutral at every Fermi level, with no level found in the gap. No positive state was found to be stable in the gap. No negative state was found to be stable in the gap.", "Counting from the valence-band top, the study from r²SCAN's energies, in the same gap, has no level in the gap.", "At a charge of 0, it has 4 Zn at 2.36 Å, where Se had 4 Zn at 2.45 Å.", "HSE06 often makes so wide a gap too narrow, by a few tenths of an eV or, in the widest, by over 2 eV, so levels may lie further from one edge or both than is given, and one just inside the true gap may be missed."], "on_the_method": {"known_error": "This sort of defect wasn't checked systematically, but donors' levels deeper than 0.1 eV were 0.3 eV from measured ones on average, and anion vacancies' 0.5 eV."}}, "run_times": {"this_property": ["Our DFT code, r²SCAN single point (12 atoms, 36 k-points): 8 s on 4 vCPUs (AMD EPYC 9R45).", "Our DFT code, HSE06 single point with band energies (12 atoms, 36 k-points, bands at 1 k-point): 87 s on 16 vCPUs (AMD EPYC).", "Our DFT code, r²SCAN single point with band energies (12 atoms, 80 k-points, bands at 4 k-points): 19 s on 4 vCPUs (Intel Xeon).", "Our DFT code, r²SCAN DFPT Γ-point phonons, permittivity and Born charges with their ground state (12 atoms, 4×4×4 k-mesh, 6×6×6 k-mesh for the density and further k-points of its own for the field's response): 2.6 min on 16 vCPUs (AMD EPYC).", "pydefect, finite-size charge corrections, 13 runs: 2 to 3 s each on 4 vCPUs (AMD EPYC), summing to 32 s.", "Its runs, timed or not, include those on the perfect crystal, and the semilocal search for the defect's structures."]}}